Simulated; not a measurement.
{"formula": "SnS2", "space_group": "R-3m", "property": "Bader charges", "method": {"name": "r²SCAN+rVV10, with Bader's analysis of the density", "program": "our DFT code", "known_error": "In our tests on over 100 crystals, our DFT code's and VASP's mean charges of an element differed by 0.01 e in the median, and by about 0.3 e at most, in perchlorates, where our DFT code's match a calculation with all the electrons."}, "notes": ["A Bader charge is not an oxidation state: in a salt it's usually smaller, and in an alloy it also counts how the atoms share the space.", "Our own script averages the atoms' charges, and gives any maximum of the density on a bond between two like atoms of a non-metal or metalloid to those atoms.", "The values leave out spin–orbit coupling.", "The remaining notes are on the crystal's structure and ground state.", "A crystal with this formula and space group has been made, but this one began from another, predicted structure, and needn't have the same arrangement of atoms.", "The gap in r²SCAN+rVV10 is typically 20 to 30% too narrow, by our tests."], "structure": {"cell": {"a": 3.651, "c": 20.068}, "sites": [["Sn", "3a", 0, 0, 0], ["S", "6c", 0, 0, 0.4065]], "relaxed_in": "r²SCAN+rVV10", "starting_structure": "a calculated one from the Open Quantum Materials Database"}, "values": {"mean_charges_e": {"Sn": 1.69, "S": -0.85}, "mean_basin_volumes_Å3": {"Sn": 14.3, "S": 30.1}}, "ground_state": {"method": "r²SCAN+rVV10", "program": "our DFT code", "energy_above_hull_meV_per_atom": 26, "magnetic_order": "none"}, "notes_on_the_results": {"notes": ["The basins leave out 4% of the cell, where the density is under 0.001 electrons per bohr³.", "The remaining notes are on the crystal's structure and ground state.", "The crystal lies 26 meV per atom above another structure of this formula, a measured one (COD 7038079) in space group P-3m1."]}, "run_times": {"this_property": ["Our DFT code, r²SCAN+rVV10 single point with Bader charges (3 atoms, 500 k-points): 6 s on 4 vCPUs (AMD EPYC)."]}}